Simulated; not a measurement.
{"formula": "Sr2HfIrO6", "space_group": "Fm-3m", "property": "Mössbauer parameters", "of": {"nucleus": "193Ir"}, "method": {"name": "r²SCAN", "program": "dft", "known_error": "In our tests its isomer shifts missed 7 measured ones by 0.12 mm/s on average, of a range of 2.5, but none was in an alloy."}, "notes": ["The parameters are for atoms at rest. They are calculated with harder PAW data than usual. Velocities are for the γ ray of 73 keV.", "The hyperfine field rests on the calculated magnetic order, leaves out its orbital and dipolar parts, which can be as large, and isn't given as a value. It has hardly been tested at this nucleus, and may be several times off.", "The isomer shift is against Ir metal, from the density at the nucleus by a straight line that is fitted to the measured shifts of 7 sites. So few sites make the known error itself unsure, and five of them are complex ions, which we calculated in salts of our own choice.", "The values leave out spin–orbit coupling.", "The remaining notes are on the crystal's structure and ground state.", "Without a U, r²SCAN can turn an insulating oxide or halide with moments into a metal.", "The magnetic orders were compared without spin–orbit coupling, which is strong on Ir, and can change which is lowest.", "r²SCAN can give a metal moments that are too large, or that the real one lacks, and can choose the wrong order."], "caution": "The crystal's structure or ground state is in some doubt; see the notes after the results.", "values": {"sites": {"Ir": {"isomer_shift_mm_per_s": -1.02, "quadrupole_splitting_mm_per_s": 0, "contact_hyperfine_field_T": null}}}, "structure": {"cell": {"a": 8.049}, "sites": [["Sr", "8c", 0.25, 0.25, 0.25], ["Hf", "4a", 0, 0, 0], ["Ir", "4b", 0.5, 0.5, 0.5], ["O", "24e", 0.2536, 0, 0]], "relaxed_in": "r²SCAN", "starting_structure": "a calculated one from the Alexandria database"}, "ground_state": {"method": "r²SCAN", "program": "dft", "energy_above_hull_meV_per_atom": 14, "magnetic_order": "ferromagnetic"}, "notes_on_the_results": {"notes": ["At Ir the calculation gives a contact hyperfine field of −32.6 T, counted as positive along the crystal's net spin moment.", "By Löwdin's projections, Ir's d orbitals hold 7.00 electrons. These counts move charge from anions to cations, so they compare only between sites with like neighbours, and to about 0.03 electron.", "The remaining notes are on the crystal's structure and ground state.", "The Ir ions lie on a symmetry axis and, by a rough count from the net moment, may have their d level partly filled. Uniform strains that split it led to no clearly lower state, but no run started from a Jahn–Teller distortion that alternates from ion to ion. So r²SCAN could have missed a gap that needs such a distortion, or an order of the orbitals or charges.", "Spin–orbit coupling takes the ground state's largest spin moment from 0.45 to 0.14 μB."]}, "run_times": {"this_property": ["r²SCAN single point with electric field gradients (10 atoms, 15×15×15 k-mesh, spin-polarised, 800 eV cutoff): 47 s on 16 vCPUs (AMD EPYC).", "r²SCAN single point with electric field gradients (10 atoms, 11×11×11 k-mesh, spin-polarised, 800 eV cutoff): 87 s on 4 vCPUs (AMD EPYC).", "r²SCAN single point (10 atoms, 1,024 k-points, spin-polarised): 35 s on 4 vCPUs (AMD EPYC).", "Together these used 21 vCPU-minutes."]}}